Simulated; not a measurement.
{"material": "Al(001) on CaF₂(111) (fluorite structure)", "family": "metal films on oxides and halides", "design": {"metal": "Al(001)", "substrate": "CaF2(111)"}, "interface": "Al(001) on CaF₂(111) (fluorite structure)", "metal_structure": "fcc", "model": "A clean film on a clean face, at 0 K. It is strained to a common cell with at least six of its atoms to a layer, and never to a smaller one or a multiple of that, even where the two lattices match, so it usually meets the face at many different sites. The work of adhesion is the work to part them, or twice the metal's surface energy if that is less. The contact angle follows from it by the Young–Dupré equation.", "method": "r²SCAN+rVV10 with PAW at 450 eV, in the DFT code. The learned potential PET-MAD searched for the face's reconstruction and the film's placing, and DFT relaxed the lowest that it found, with the ceramic's lower half held and the film's outer layers rigid. There is no dipole correction. Each material's crystal and surface energy, and an insulator's band edges, were calculated once beforehand, and aren't among this design's timed runs.", "check_against_measurements": {"summary": "The work of adhesion was compared with published wetting, mostly read at second hand (Harding 1970, Ogino 1973, Li 1992, Gladkikh 2015, and others). Nearly all is of liquid drops, whose works were divided by 0.78, the median ratio of the liquids' measured tensions to the calculated surface energies. On 46 pairs, changes were 0.73 J/m² off, against 0.84 for predicting none, but changes of substrate alone were no better than predicting none, and Fe, Co and Ni on silica came out about 1 J/m² too low. So the least change is supported only for a change of metal. A single contact angle, fitted to all pairs, does better, at 0.60. Pairs that reacted in the laboratory were left out, though some are allowed here, such as Ti on MgO. The angle was not scored, and the height and the barrier are unchecked. Three pairs that were found later, on Y₂O₃ and BaTiO₃, were missed by 0.4 to 0.6 J/m², and leave those figures nearly as they are. Only 16 of the listed crystals were compared, so the rest are unchecked, as are films of Sb, Bi and compounds.", "properties": {"work of adhesion": {"bar": "missed, with an error in a change of 0.73 J/m² where at most 0.45 was allowed, and 73% of signs right where 80% were needed", "least_change_taken_as_resolved": "0.8 J/m²"}}, "failed": {"a work of adhesion's change between two substrates": "an error in a change of 0.68 J/m², against a bar of 0.45 and 0.60 for predicting no change"}}, "work_of_adhesion_J_per_m2": 0.35, "work_to_part_J_per_m2": 0.35, "work_to_part_before_sides_relax_J_per_m2": 0.65, "work_to_part_by_PET_MAD_J_per_m2": 0.31, "given_back_as_sides_relax_J_per_m2": {"film": 0.06, "ceramic": 0.24}, "contact_angle_degrees": 135, "metal_surface_energy_J_per_m2": 1.2, "ceramic_surface_energy_mean_of_both_faces_J_per_m2": 0.6, "first_layer_above_highest_ceramic_atom_angstrom": 2.1, "first_layer_to_nearest_ceramic_atom": {"Al–F": {"least_angstrom": 1.84, "mean_angstrom": 3.08, "film_atoms": 11, "film_atoms_near_the_least": 2, "near_means_within_angstrom": 0.35}, "Al–Ca": {"least_angstrom": 3.64, "mean_angstrom": 3.78, "film_atoms": 11, "film_atoms_near_the_least": 10, "near_means_within_angstrom": 0.35}}, "in_the_top_angstrom_of_a_cell_of_the_bare_face": "1 F and 1 Ca", "area_angstrom2": 88.9, "film_principal_strains": [0.0581, -0.04], "angle_as_laid_between_film_shortest_in_plane_bond_and_face_shortest_repeat_degrees": 5.8, "k_mesh": [4, 2, 1], "electron_barrier_with_HSE06_edges_eV": 3.3, "ceramic_HSE06_gap_on_its_mesh_eV": 9.53, "barrier_range_over_the_middle_atoms_eV": 0.25, "barrier_definition": "The bulk's HSE06 conduction edge, lined up on the electrostatic potential at the slab's middle atoms, less the slab's r²SCAN+rVV10 Fermi level. The range is the span of those atoms' line-ups. That span is between single sites of a thin, relaxed slab, and isn't the mean's error. In 173 test designs the innermost atoms alone moved the mean by at most about 0.25 eV.", "bulk_HSE06_and_r2SCAN_edges_seconds_on_16_CPUs": 4, "structure_relaxed_by_PET_MAD": {"cell_angstrom": [[5.745, 3.317, 0.0], [-9.574, 9.95, 0.0], [0.0, 0.0, 27.857]], "elements": ["F", "F", "F", "F", "F", "F", "F", "Ca", "Ca", "Ca", "Ca", "Ca", "Ca", "Ca", "F", "F", "F", "F", "F", "F", "F", "F", "F", "F", "F", "F", "F", "F", "Ca", "Ca", "Ca", "Ca", "Ca", "Ca", "Ca", "F", "F", "F", "F", "F", "F", "F", "F", "F", "F", "F", "F", "F", "F", "Ca", "Ca", "Ca", "Ca", "Ca", "Ca", "Ca", "F", "F", "F", "F", "F", "F", "F", "Al", "Al", "Al", "Al", "Al", "Al", "Al", "Al", "Al", "Al", "Al", "Al", "Al", "Al", "Al", "Al", "Al", "Al", "Al", "Al", "Al", "Al", "Al", "Al", "Al", "Al", "Al", "Al", "Al", "Al", "Al", "Al", "Al", "Al", "Al", "Al", "Al", "Al", "Al", "Al", "Al", "Al", "Al", "Al"], "positions_angstrom": [[-7.655, 8.845, 5.5], [0.004, 8.845, 5.5], [-3.825, 8.845, 5.5], [1.919, 5.528, 5.5], [-1.91, 5.528, 5.5], [-5.74, 12.162, 5.5], [0.004, 2.212, 5.5], [-3.828, 11.054, 6.313], [-1.914, 7.737, 6.313], [-5.743, 7.737, 6.313], [0.001, 4.42, 6.313], [-3.828, 4.42, 6.313], [-7.658, 11.054, 6.313], [3.831, 4.42, 6.313], [-5.742, 9.95, 7.116], [-3.827, 6.633, 7.116], [-1.912, 9.95, 7.116], [-1.912, 3.316, 7.116], [0.002, 6.633, 7.116], [-9.572, 9.95, 7.116], [1.917, 3.316, 7.116], [-3.829, 11.056, 8.659], [-1.914, 7.739, 8.659], [-5.744, 7.739, 8.659], [0.001, 4.422, 8.659], [-3.829, 4.422, 8.659], [-7.659, 11.056, 8.659], [3.83, 4.422, 8.659], [-5.745, 9.95, 9.454], [-3.83, 6.633, 9.454], [-1.915, 9.95, 9.454], [-1.915, 3.317, 9.454], [-0.0, 6.633, 9.454], [0.0, 0.0, 9.454], [1.915, 3.317, 9.454], [-7.672, 8.793, 10.323], [0.04, 8.864, 10.316], [-3.852, 8.87, 10.297], [1.856, 5.478, 10.357], [-1.91, 5.522, 10.294], [3.89, 2.264, 10.333], [-0.021, 2.22, 10.294], [-5.813, 10.001, 11.838], [-3.757, 6.689, 11.876], [-1.892, 9.818, 11.916], [-1.988, 3.319, 11.817], [-0.124, 6.713, 11.938], [-3.653, 13.369, 11.985], [1.906, 3.129, 11.975], [-7.612, 8.744, 12.627], [0.092, 8.885, 12.629], [-3.909, 8.896, 12.593], [1.856, 5.504, 12.661], [-1.946, 5.474, 12.616], [3.946, 2.262, 12.633], [-0.127, 2.289, 12.599], [-3.8, 11.047, 13.364], [-2.14, 7.724, 13.894], [-5.72, 7.741, 13.4], [-0.055, 4.426, 13.36], [-3.841, 4.417, 13.408], [-7.103, 10.797, 14.05], [3.802, 4.444, 13.354], [1.184, 12.552, 16.374], [-0.63, 10.067, 16.314], [3.463, 11.058, 15.77], [-1.126, 14.059, 15.883], [-2.815, 11.692, 16.359], [-3.409, 15.554, 16.406], [-5.151, 13.096, 16.352], [-5.632, 17.086, 16.339], [-1.63, 18.025, 16.37], [-7.835, 18.688, 16.283], [-3.874, 19.543, 16.374], [3.159, 12.981, 18.321], [1.415, 10.608, 18.336], [-0.314, 8.202, 18.352], [0.897, 14.509, 18.347], [-0.832, 12.137, 18.301], [-1.381, 15.987, 18.317], [-3.107, 13.611, 18.353], [-3.63, 17.551, 18.356], [-5.385, 15.11, 18.36], [-5.882, 19.095, 18.315], [-7.615, 16.677, 18.349], [1.158, 12.567, 20.362], [-0.583, 10.155, 20.362], [3.421, 11.059, 20.362], [-1.106, 14.075, 20.362], [-2.846, 11.662, 20.362], [-3.368, 15.582, 20.362], [-5.109, 13.17, 20.362], [-5.632, 17.09, 20.362], [-1.628, 17.994, 20.362], [-7.895, 18.597, 20.362], [-3.891, 19.502, 20.362], [3.16, 13.019, 22.357], [1.419, 10.607, 22.357], [-0.322, 8.195, 22.357], [0.896, 14.527, 22.357], [-0.844, 12.115, 22.357], [-1.366, 16.035, 22.357], [-3.107, 13.622, 22.357], [-3.63, 17.542, 22.357], [-5.37, 15.13, 22.357], [-5.893, 19.05, 22.357], [-7.634, 16.638, 22.357]]}, "structure_relaxed_by_DFT": {"cell_angstrom": [[5.745, 3.317, 0.0], [-9.574, 9.95, 0.0], [0.0, 0.0, 27.857]], "elements": ["F", "F", "F", "F", "F", "F", "F", "Ca", "Ca", "Ca", "Ca", "Ca", "Ca", "Ca", "F", "F", "F", "F", "F", "F", "F", "F", "F", "F", "F", "F", "F", "F", "Ca", "Ca", "Ca", "Ca", "Ca", "Ca", "Ca", "F", "F", "F", "F", "F", "F", "F", "F", "F", "F", "F", "F", "F", "F", "Ca", "Ca", "Ca", "Ca", "Ca", "Ca", "Ca", "F", "F", "F", "F", "F", "F", "F", "Al", "Al", "Al", "Al", "Al", "Al", "Al", "Al", "Al", "Al", "Al", "Al", "Al", "Al", "Al", "Al", "Al", "Al", "Al", "Al", "Al", "Al", "Al", "Al", "Al", "Al", "Al", "Al", "Al", "Al", "Al", "Al", "Al", "Al", "Al", "Al", "Al", "Al", "Al", "Al", "Al", "Al", "Al", "Al"], "positions_angstrom": [[-7.655, 8.845, 5.5], [0.004, 8.845, 5.5], [-3.825, 8.845, 5.5], [1.919, 5.528, 5.5], [-1.91, 5.528, 5.5], [-5.74, 12.162, 5.5], [0.004, 2.212, 5.5], [-3.828, 11.054, 6.313], [-1.914, 7.737, 6.313], [-5.743, 7.737, 6.313], [0.001, 4.42, 6.313], [-3.828, 4.42, 6.313], [-7.658, 11.054, 6.313], [3.831, 4.42, 6.313], [-5.742, 9.95, 7.116], [-3.827, 6.633, 7.116], [-1.912, 9.95, 7.116], [-1.912, 3.316, 7.116], [0.002, 6.633, 7.116], [-9.572, 9.95, 7.116], [1.917, 3.316, 7.116], [-3.829, 11.056, 8.659], [-1.914, 7.739, 8.659], [-5.744, 7.739, 8.659], [0.001, 4.422, 8.659], [-3.829, 4.422, 8.659], [-7.659, 11.056, 8.659], [3.83, 4.422, 8.659], [-5.745, 9.95, 9.454], [-3.83, 6.633, 9.454], [-1.915, 9.95, 9.454], [-1.915, 3.317, 9.454], [0.0, 6.633, 9.454], [0.0, 0.0, 9.454], [1.915, 3.317, 9.454], [-7.668, 8.791, 10.251], [0.042, 8.868, 10.24], [-3.856, 8.866, 10.232], [1.865, 5.488, 10.295], [-1.914, 5.519, 10.218], [3.892, 2.256, 10.255], [-0.033, 2.221, 10.213], [-5.829, 10.005, 11.75], [-3.739, 6.695, 11.795], [-1.896, 9.8, 11.814], [-1.969, 3.338, 11.743], [-0.158, 6.738, 11.823], [-3.633, 13.387, 11.874], [1.899, 3.07, 11.842], [-7.615, 8.768, 12.586], [0.068, 8.88, 12.582], [-3.896, 8.893, 12.554], [1.871, 5.531, 12.604], [-1.942, 5.494, 12.581], [3.924, 2.25, 12.578], [-0.12, 2.284, 12.56], [-3.802, 11.059, 13.145], [-2.105, 7.754, 13.775], [-5.725, 7.739, 13.19], [-0.019, 4.449, 13.137], [-3.85, 4.412, 13.207], [-7.047, 10.767, 13.967], [3.783, 4.428, 13.121], [1.186, 12.533, 16.159], [-0.592, 10.157, 16.117], [3.499, 11.096, 15.653], [-1.134, 14.06, 15.794], [-2.86, 11.629, 16.142], [-3.425, 15.582, 16.163], [-5.11, 13.148, 16.14], [-5.648, 17.107, 16.129], [-1.633, 17.977, 16.152], [-7.862, 18.679, 16.114], [-3.862, 19.497, 16.14], [3.164, 12.987, 18.098], [1.42, 10.616, 18.127], [-0.326, 8.195, 18.098], [0.888, 14.508, 18.109], [-0.846, 12.129, 18.081], [-1.381, 15.988, 18.087], [-3.1, 13.617, 18.1], [-3.636, 17.543, 18.13], [-5.388, 15.115, 18.128], [-5.884, 19.096, 18.098], [-7.627, 16.659, 18.118], [1.159, 12.563, 20.116], [-0.582, 10.151, 20.116], [3.422, 11.055, 20.116], [-1.104, 14.07, 20.116], [-2.845, 11.658, 20.116], [-3.367, 15.578, 20.116], [-5.108, 13.166, 20.116], [-5.63, 17.086, 20.116], [-1.627, 17.99, 20.116], [-7.894, 18.593, 20.116], [-3.89, 19.498, 20.116], [3.161, 13.015, 22.111], [1.42, 10.603, 22.111], [-0.321, 8.191, 22.111], [0.898, 14.523, 22.111], [-0.843, 12.11, 22.111], [-1.365, 16.03, 22.111], [-3.106, 13.618, 22.111], [-3.628, 17.538, 22.111], [-5.369, 15.126, 22.111], [-5.892, 19.045, 22.111], [-7.632, 16.633, 22.111]]}, "notes_on_the_results": {"warnings": ["The ceramic's top, from which the height is taken, is at its highest F, and 0.59 Å above the bare face's. Of the atoms in its outer 1 Å, 2 of 7 F have risen by 0.40 to 0.59 Å and 5 of 7 F have sunk by 0.16 to 0.26 Å. The rest have kept their heights within 0.1 Å."]}, "run_times": ["search of a film's placings with PET-MAD (107 atoms): 66 s on 16 vCPUs (AMD EPYC).", "r²SCAN+rVV10 relaxation of a slab, 5 runs (44 to 107 atoms): 27 to 495 s each on 16 vCPUs (AMD EPYC, Intel Xeon).", "r²SCAN+rVV10 levels of a slab (107 atoms): 50 s on 16 vCPUs (AMD EPYC)."]}